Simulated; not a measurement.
{"formula": "CaFe2O4", "space_group": "Cmcm", "property": "orbital make-up of the electronic states", "method": {"name": "r²SCAN+U (U = 2.5 eV on Fe), with Löwdin's projections of the states", "program": "our DFT code", "known_error": "In our tests on eleven compounds of Cr to Ni, VASP's U, which acts on other orbitals than our DFT code's, gave the d states 1 to 9 points more of the valence edge, in one made the lowest empty state another band's, and moved the d states' centre up by up to 0.4 eV and the anion's p down by up to 0.6 in the five where those were compared, while another choice of orbitals often changes a share by 10 to 60% of itself."}, "notes": ["Our DFT code projects the states on free atoms' orbitals, made orthogonal by Löwdin's method, and our own script averages over energy, so counts and shares are approximate.", "A shell's centre is the mean energy of the middle 80% of its filled states, over all its element's atoms, and its marks are the means around their 10% and 90% points. Its count includes its share of the bonds, so a formally empty shell has one too.", "What a shell has below the lowest energy that is counted, as in the 2s bands of N, O and F, is left out, so its count can be short.", "Energies are from the valence-band top, and states are counted down to −12 eV. A shell may have gaps between its marks, so its centre is a mean and needn't be a level. Weight in a distant band can pull a mark far out, and the centre too.", "The U lowers the filled states of the shell that it acts on and raises the empty ones, so these figures depend on its size.", "The shares of the highest filled and the lowest empty state are means over any states that are degenerate with them. Those within 0.3 eV can differ, since a flatter band nearby can outweigh that state.", "The rest of the states lies in shells that aren't named, such as most elements' outer s, or in no orbital, as between the atoms. Most metals' empty p shells aren't projected on, so their neighbours' counts and shares take in part of that weight.", "The empty d shell of Ca is projected on for the shares, and not for the counts.", "The d shell of Ca is wide enough to take in part of the neighbours' states, so its weight in the filled states can be too high.", "The remaining notes are on the crystal's structure and ground state.", "In our tests on oxides, the gap in r²SCAN with a U missed measured ones by 0.5 eV on average, and was about as often too wide as too narrow.", "r²SCAN+U can choose the wrong magnetic order, or give one to a crystal that really has none."], "caution": "The crystal's structure or ground state is in some doubt; see the notes after the results.", "structure": {"cell": {"a": 3.035, "b": 9.882, "c": 10.001}, "sites": [["Ca", "4c", 0, 0.1116, 0.25], ["Fe", "8f", 0, 0.3653, 0.0719], ["O", "4a", 0, 0, 0], ["O", "4c", 0, 0.439, 0.25], ["O", "8f", 0, 0.2678, 0.6075]], "relaxed_in": "r²SCAN+U (U = 2.5 eV on Fe)", "starting_structure": "a calculated one from the Materials Project"}, "values": {"filled_shells": {"Fe 3d": {"electrons_per_atom": 5.7, "centre_eV": -5.76, "lower_mark_eV": -6.9, "upper_mark_eV": -1.8}, "O 2p": {"electrons_per_atom": 5.2, "centre_eV": -2.64, "lower_mark_eV": -5.4, "upper_mark_eV": -0.7}}, "shares_within_0.3_eV_of_the_valence_band_top_percent": {"O 2p": 74, "Fe 3d": 21, "Ca 3d": 2, "the rest": 3}, "shares_within_0.3_eV_of_the_conduction_band_bottom_percent": {"Fe 3d": 89, "O 2p": 8, "Ca 3d": 1, "the rest": 1}, "shares_of_the_highest_filled_state_percent": {"O 2p": 77, "Fe 3d": 18, "Ca 3d": 2, "the rest": 3}, "shares_of_the_lowest_empty_state_percent": {"Fe 3d": 88, "O 2p": 6, "Ca 3d": 4, "the rest": 2}}, "ground_state": {"method": "r²SCAN+U", "program": "our DFT code", "energy_above_hull_meV_per_atom": 21, "magnetic_order": "antiferromagnetic"}, "notes_on_the_results": {"notes": ["The remaining notes are on the crystal's structure and ground state.", "The crystal lies 21 meV per atom above another structure of this formula, one from the Materials Project in space group Pnma.", "In its magnetic order, a distortion shifts atoms by up to 0.02 Å, which is averaged out in the structure that is given."]}, "run_times": {"this_property": ["Our DFT code, r²SCAN+U single point with density of states, 2 runs (28 atoms, 75 k-points, 660-point k-mesh for the density of states, spin-polarised): 2.5 to 3.0 min each on 16 vCPUs (AMD EPYC).", "Of these, the runs added for the analysis of the shells (methods run: r²SCAN+U) used 39 vCPU-minutes.", "Of these, the runs added for the analysis of the band edges (methods run: r²SCAN+U) used 49 vCPU-minutes.", "A calculation may also rest on runs that weren't added for it."]}}